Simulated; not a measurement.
{"material": "amorphous SiO₂/largely crystalline HfO₂ with an oxide layer of 50% Al and 50% Po", "family": "dipole layers between amorphous silica and largely crystalline hafnia", "design": {"dopant": "Al", "codopant": "Po", "share": 50}, "added_cations_1e14_per_cm2": {"Al": 3.63, "Po": 3.63}, "method": "Learned potentials made this structure. NEP89 quenched the two films, and PET-MAD relaxed them, and then, with every mass set to 25 u, melted the middle of the stack at 5000 K, held it at 3200 K for 4.5 ps, cooled it to 1400 K in 9 ps and then to 100 K, and relaxed it. r²SCAN at 500 eV (PAW, Γ point, dipole correction) then relaxed it for up to 12 steps, towards 0.12 eV/Å. Atoms tagged 0 stayed where the potentials put them, and those tagged 2 moved as one body. The undoped stacks' and crystalline oxides' values were calculated beforehand in the DFT code, with the same PAW files. A threshold shift is the vacuum step of a blank, which is the same stack with a layer of HfO₂, less this stack's.", "check_against_measurements": "This method missed its check: for six elements, differences between mean shifts were 0.32 V off, where 0.25 was allowed and predicting no change gives 0.44. That supports a large change's direction, and not its size. The other quantities are unchecked. Measured with Al alone, in other stacks: +40 mV for each 10¹⁴/cm² (Suarez-Segovia et al., IEEE Electron Device Letters), and +0.12 V for 0.56 nm of its oxide (Zheng et al., IEEE Transactions on Electron Devices, 2022). No measured shift was compared for Po.", "limits": "There is no silicon channel, gate metal or fixed charge, and the layer was put at the interface by hand. The potentials have no explicit long-range electrostatics. PET-MAD's energies favour large dipoles more than r²SCAN's do, so it probably exaggerates differences between layers. The slab's free faces can set its gap. The melt's height is fixed by an assumed volume for each oxide, which the added thickness mostly repeats.", "note": "This is one small glass. Its step scatters from glass to glass by 0.6 to 1.2 V, depending on the layer, so only the mean of many is a prediction. A state's shares are as the DFT code divides it among the atoms, and another division would give other shares.", "zero_of_the_shifts": "The blank only adds HfO₂ to HfO₂, which should shift nothing, yet its vacuum step lies 0.26 ± 0.05 V from that of the stack with no layer, for an unknown cause. So the zero of these shifts is unsure by about that much, and those from the blank were mostly more negative than the measured ones.", "threshold_shift_of_all_cells_V": {"mean": -0.625, "standard_error": 0.078, "cells": 123, "mean_from_the_stack_with_no_layer": -0.358}, "r2SCAN": {"vacuum_step_hafnia_less_silica_eV": -2.051, "slab_gap_eV": 1.738, "highest_filled_state_shares": {"O": 0.95, "Si": 0.01, "Hf": 0.0, "Po": 0.0, "Al": 0.04}, "lowest_empty_state_shares": {"O": 0.43, "Si": 0.02, "Hf": 0.01, "Po": 0.54, "Al": 0.0}, "threshold_shift_V": 0.636, "largest_force_left_eV_per_angstrom": 0.103, "dopants": {"Al": {"effective_coordination_number": 4.12, "oxygen_bond_angstrom": 1.785, "share_of_its_oxygens_on_Si": 0.62, "share_of_its_oxygens_on_Hf": 0.31}, "Po": {"effective_coordination_number": 3.79, "oxygen_bond_angstrom": 2.087, "share_of_its_oxygens_on_Si": 0.53, "share_of_its_oxygens_on_Hf": 0.6}}, "Si_O_Si_bridges": 36, "oxygens_on_one_Si": 24, "O_O_bonds": 0}, "structure_from_the_learned_potentials": {"cell_angstrom": [10.5, 10.5, 29.0], "elements": "O O O O O Si Si O Si Si Si O Si Si O O O Si O Si Si O O Si Si Si O O O O O Si O O O O O O O O Si O O O Si O O O O O O O O Si O O O Si Si O Si Si Si O Si O Si O O O O O Hf O O O Hf O Hf O O O O O O O Hf O O O Hf Hf O O O O Hf O O O O O O Hf Hf O Hf O Hf O O Hf O O Hf Hf O O Hf O Hf O Hf O Hf O Hf O O Hf O Hf O O Hf O O O O O O O Hf Hf O O Po Al O O O O Po O O O Al O O Po Po O O Al O Al", "tags": "1010110000001111001011010011000100110011101000010101110010110100101101102112222212121122122122212121111111122221112221122112111222121212212112111111111111111111111111", "positions_angstrom": [[9.685, 7.672, 10.754], [6.463, 9.793, 5.223], [8.368, 6.343, 12.474], [7.145, 3.904, 5.604], [6.284, 0.477, 16.358], [9.363, 0.82, 8.993], [5.062, 9.721, 6.061], [4.737, 3.018, 6.147], [2.286, 0.317, 6.14], [1.471, 7.931, 7.409], [6.609, 5.971, 8.496], [3.157, 4.156, 7.877], [4.908, 6.949, 12.927], [0.864, 6.004, 14.61], [1.189, 8.106, 8.992], [5.838, 5.672, 13.408], [5.326, 6.929, 8.121], [5.747, 4.28, 6.338], [4.971, 8.589, 16.532], [3.699, 2.698, 7.336], [0.308, 8.711, 10.187], [2.23, 2.067, 16.053], [3.79, 0.089, 5.504], [2.699, 0.661, 16.628], [8.681, 3.822, 6.172], [6.807, 9.943, 8.49], [9.994, 10.065, 9.79], [4.575, 1.93, 11.213], [4.597, 8.189, 5.951], [6.177, 4.528, 7.889], [0.676, 4.201, 8.516], [3.645, 1.724, 9.883], [8.748, 3.639, 7.791], [8.982, 10.395, 5.284], [3.69, 6.469, 12.102], [6.994, 6.121, 10.037], [1.889, 9.407, 6.852], [8.011, 6.479, 7.775], [9.733, 2.21, 9.72], [7.714, 0.694, 9.016], [2.141, 4.188, 9.192], [4.516, 2.015, 8.555], [10.117, 7.177, 14.646], [9.978, 0.842, 7.5], [9.97, 1.032, 5.884], [5.452, 10.163, 7.6], [8.366, 7.775, 5.461], [2.398, 2.742, 9.923], [2.732, 6.909, 7.157], [1.378, 9.124, 11.368], [0.962, 0.732, 5.276], [2.488, 0.753, 12.526], [2.94, 0.256, 9.913], [2.67, 10.127, 11.402], [9.45, 2.54, 5.524], [2.49, 1.681, 7.014], [4.448, 7.754, 14.281], [7.912, 9.303, 5.802], [5.696, 9.242, 11.327], [6.256, 9.182, 9.818], [9.066, 6.73, 6.516], [7.396, 5.853, 13.717], [4.341, 6.862, 6.812], [4.889, 5.607, 5.907], [5.638, 5.394, 18.91], [9.337, 5.275, 5.834], [9.735, 3.728, 9.089], [7.562, 7.324, 14.556], [0.046, 7.358, 6.846], [2.223, 5.266, 10.339], [9.301, 4.71, 10.261], [7.828, 9.237, 7.436], [9.74, 9.257, 22.237], [7.594, 8.405, 17.728], [7.184, 5.391, 19.348], [0.352, 0.507, 21.958], [7.071, 7.506, 23.328], [5.92, 2.256, 23.767], [4.48, 2.255, 22.248], [3.112, 9.248, 23.71], [1.588, 0.003, 17.622], [0.668, 5.757, 23.773], [6.631, 8.093, 19.955], [5.92, 5.76, 23.767], [4.985, 1.686, 13.759], [9.585, 2.195, 20.18], [7.072, 4.007, 23.333], [3.11, 5.751, 23.721], [9.31, 9.336, 20.041], [0.353, 4.005, 21.961], [9.737, 2.257, 22.24], [1.122, 3.358, 17.047], [3.075, 0.505, 21.762], [5.6, 4.005, 21.952], [3.111, 2.247, 23.726], [2.972, 7.642, 17.873], [9.738, 5.757, 22.236], [9.283, 0.314, 17.9], [0.668, 2.254, 23.777], [6.038, 7.892, 12.154], [4.522, 5.61, 20.099], [3.933, 0.875, 17.76], [7.829, 1.305, 14.062], [3.01, 4.136, 19.488], [8.784, 4.054, 16.109], [9.528, 5.825, 20.148], [5.655, 8.859, 18.51], [5.602, 7.503, 21.942], [4.483, 5.753, 22.247], [3.078, 7.493, 21.762], [8.359, 2.26, 23.705], [8.419, 7.482, 19.56], [7.226, 2.532, 19.364], [2.535, 4.63, 17.536], [1.82, 7.502, 23.347], [1.818, 4.002, 23.353], [8.328, 4.007, 21.748], [1.954, 6.863, 15.438], [2.43, 7.658, 19.748], [8.328, 0.511, 21.748], [7.069, 0.507, 23.331], [9.841, 2.285, 15.867], [2.821, 0.677, 19.562], [8.359, 9.257, 23.698], [8.41, 0.923, 15.97], [1.822, 2.478, 18.954], [8.275, 0.708, 19.656], [3.075, 3.994, 21.769], [0.669, 9.254, 23.774], [4.485, 9.253, 22.239], [4.166, 2.167, 20.081], [1.82, 0.503, 23.349], [1.135, 5.72, 13.087], [0.356, 7.507, 21.953], [8.714, 4.007, 19.62], [5.92, 9.257, 23.761], [8.36, 5.76, 23.7], [6.41, 0.234, 18.945], [8.33, 7.504, 21.746], [8.436, 5.876, 16.833], [10.209, 8.02, 17.96], [5.598, 0.507, 21.946], [8.917, 7.711, 16.489], [5.831, 2.01, 17.997], [0.33, 4.756, 15.551], [5.075, 3.971, 18.28], [6.619, 1.873, 12.566], [0.145, 9.664, 18.503], [4.121, 9.383, 11.64], [7.364, 2.681, 16.742], [3.037, 3.751, 12.855], [4.059, 9.275, 19.901], [8.99, 8.335, 13.344], [3.252, 10.286, 15.375], [1.913, 5.76, 19.908], [1.41, 9.43, 19.808], [3.521, 2.149, 12.731], [8.935, 9.487, 15.209], [7.963, 4.516, 14.338], [5.18, 9.842, 14.928], [3.813, 6.68, 16.301], [9.828, 3.859, 17.974], [6.611, 10.375, 12.103], [2.496, 5.197, 12.072], [5.433, 6.658, 17.938], [8.616, 6.215, 10.681]]}, "structure_after_r2SCAN": {"cell_angstrom": [10.5, 10.5, 29.0], "elements": "O O O O O Si Si O Si Si Si O Si Si O O O Si O Si Si O O Si Si Si O O O O O Si O O O O O O O O Si O O O Si O O O O O O O O Si O O O Si Si O Si Si Si O Si O Si O O O O O Hf O O O Hf O Hf O O O O O O O Hf O O O Hf Hf O O O O Hf O O O O O O Hf Hf O Hf O Hf O O Hf O O Hf Hf O O Hf O Hf O Hf O Hf O Hf O O Hf O Hf O O Hf O O O O O O O Hf Hf O O Po Al O O O O Po O O O Al O O Po Po O O Al O Al", "tags": "1010110000001111001011010011000100110011101000010101110010110100101101102112222212121122122122212121111111122221112221122112111222121212212112111111111111111111111111", "positions_angstrom": [[9.69, 7.681, 10.761], [6.463, 9.793, 5.223], [8.483, 6.264, 12.466], [7.145, 3.904, 5.604], [6.52, 0.21, 16.504], [9.365, 0.819, 8.991], [5.062, 9.721, 6.061], [4.737, 3.018, 6.147], [2.286, 0.317, 6.14], [1.471, 7.931, 7.409], [6.609, 5.971, 8.496], [3.157, 4.156, 7.877], [5.031, 6.858, 12.956], [1.03, 5.834, 14.537], [1.197, 8.105, 8.994], [5.984, 5.58, 13.402], [5.326, 6.929, 8.121], [5.747, 4.28, 6.338], [4.978, 8.503, 16.654], [3.699, 2.698, 7.336], [0.317, 8.716, 10.182], [2.386, 1.985, 16.079], [3.79, 0.089, 5.504], [2.875, 0.586, 16.663], [8.681, 3.822, 6.172], [6.807, 9.943, 8.49], [10.006, 10.069, 9.79], [4.608, 1.876, 11.212], [4.597, 8.189, 5.951], [6.177, 4.528, 7.889], [0.676, 4.201, 8.516], [3.659, 1.709, 9.89], [8.748, 3.639, 7.791], [8.982, 10.395, 5.284], [3.752, 6.377, 12.229], [7.002, 6.105, 10.04], [1.889, 9.407, 6.852], [8.011, 6.479, 7.775], [9.735, 2.207, 9.722], [7.717, 0.689, 9.028], [2.148, 4.171, 9.184], [4.516, 2.015, 8.555], [10.348, 7.08, 14.642], [9.978, 0.842, 7.5], [9.97, 1.032, 5.884], [5.452, 10.163, 7.6], [8.366, 7.775, 5.461], [2.402, 2.721, 9.913], [2.732, 6.909, 7.157], [1.378, 9.106, 11.382], [0.962, 0.732, 5.276], [2.567, 0.658, 12.568], [2.952, 0.238, 9.932], [2.71, 10.068, 11.404], [9.45, 2.54, 5.524], [2.49, 1.681, 7.014], [4.696, 7.674, 14.334], [7.912, 9.303, 5.802], [5.72, 9.152, 11.314], [6.284, 9.152, 9.809], [9.066, 6.73, 6.516], [7.539, 5.753, 13.717], [4.341, 6.862, 6.812], [4.889, 5.607, 5.907], [5.897, 5.327, 18.95], [9.337, 5.275, 5.834], [9.738, 3.718, 9.081], [7.756, 7.206, 14.577], [0.046, 7.358, 6.846], [2.31, 5.25, 10.322], [9.316, 4.714, 10.24], [7.828, 9.237, 7.436], [10.045, 9.148, 22.259], [7.807, 8.26, 17.69], [7.451, 5.342, 19.361], [0.658, 0.398, 21.979], [7.377, 7.398, 23.35], [6.225, 2.148, 23.789], [4.786, 2.146, 22.269], [3.417, 9.14, 23.731], [1.804, -0.073, 17.707], [0.973, 5.649, 23.795], [6.902, 8.093, 19.972], [6.226, 5.652, 23.789], [5.058, 1.618, 13.788], [9.866, 2.11, 20.195], [7.378, 3.899, 23.355], [3.416, 5.643, 23.743], [9.588, 9.244, 20.057], [0.659, 3.896, 21.982], [10.042, 2.148, 22.262], [1.345, 3.314, 17.078], [3.38, 0.397, 21.784], [5.906, 3.896, 21.973], [3.417, 2.139, 23.748], [2.918, 7.456, 17.87], [10.044, 5.648, 22.258], [9.494, 0.185, 17.93], [0.974, 2.146, 23.799], [6.105, 7.8, 12.117], [4.806, 5.499, 20.159], [4.14, 0.821, 17.75], [7.878, 1.118, 14.101], [3.296, 4.017, 19.534], [8.958, 3.896, 16.075], [9.801, 5.735, 20.163], [5.978, 8.845, 18.462], [5.907, 7.394, 21.964], [4.788, 5.644, 22.268], [3.383, 7.384, 21.783], [8.664, 2.152, 23.727], [8.663, 7.389, 19.593], [7.515, 2.472, 19.349], [2.818, 4.595, 17.511], [2.126, 7.394, 23.368], [2.124, 3.893, 23.375], [8.633, 3.898, 21.77], [2.244, 6.588, 15.26], [2.658, 7.545, 19.805], [8.633, 0.402, 21.77], [7.374, 0.399, 23.352], [9.992, 2.138, 15.869], [3.089, 0.524, 19.581], [8.664, 9.149, 23.72], [8.57, 0.756, 15.977], [2.088, 2.443, 18.949], [8.545, 0.635, 19.69], [3.381, 3.886, 21.791], [0.974, 9.146, 23.796], [4.79, 9.145, 22.261], [4.432, 2.05, 20.084], [2.126, 0.394, 23.37], [1.138, 5.572, 12.991], [0.661, 7.399, 21.974], [8.984, 3.924, 19.642], [6.226, 9.148, 23.782], [8.665, 5.652, 23.722], [6.653, 0.197, 19.057], [8.635, 7.396, 21.767], [8.654, 5.737, 16.804], [10.414, 7.903, 17.993], [5.904, 0.398, 21.967], [9.163, 7.565, 16.49], [6.066, 1.916, 18.044], [0.512, 4.621, 15.53], [5.335, 3.904, 18.312], [6.677, 1.726, 12.634], [0.363, 9.544, 18.557], [4.14, 9.275, 11.606], [7.51, 2.557, 16.706], [3.087, 3.659, 12.834], [4.283, 9.167, 19.825], [9.18, 8.176, 13.377], [3.364, 10.191, 15.406], [2.197, 5.623, 19.957], [1.648, 9.319, 19.864], [3.596, 2.063, 12.744], [9.132, 9.34, 15.204], [8.111, 4.407, 14.327], [5.268, 9.642, 15.031], [3.891, 6.452, 16.47], [10.033, 3.746, 17.953], [6.615, 10.268, 12.145], [2.571, 5.11, 12.048], [5.582, 6.593, 18.017], [8.636, 6.212, 10.656]]}, "run_times": ["melt and quench of 2 cells with the learned potential PET-MAD, 64 runs (166 atoms): 2,505 to 5,119 s each on 4 vCPUs (AMD EPYC, Intel Xeon).", "r²SCAN relaxation, 127 runs (166 atoms): 404 to 3,787 s each on 16 vCPUs (AMD EPYC, Intel Xeon).", "HSE06 single point, 4 runs (166 atoms): 652 to 1,815 s each on 16 vCPUs (AMD EPYC, Intel Xeon)."]}